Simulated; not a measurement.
{"formula": "RbTlIBr", "space_group": "P4/mmm", "property": "effective masses", "method": {"name": "r²SCAN+rVV10 without spin–orbit coupling or phonons, as the bare bands' conductivity masses, averaged over each edge's carriers at 300 K", "program": "The DFT code and BoltzTraP2 26.3.1", "known_error": "Without spin–orbit coupling, masses in compounds of Tl, Pb, Bi, Po or At can be far off, and in our tests on two lead chalcogenides were about four times the measured ones or more."}, "notes": ["A carrier's mass is the harmonic mean over directions.", "The distance to the next band is the least at one k-point, among the states within 0.1 eV of the edge.", "Spin–orbit coupling on its heavy atoms can change the masses markedly.", "The remaining notes are on the crystal's structure and ground state.", "Without spin–orbit coupling, the gap in r²SCAN+rVV10 of a halide of Tl or Pb is typically about 10% too narrow.", "With spin–orbit coupling a gap in r²SCAN+rVV10 is usually too narrow, so it needn't be nearer the real one than the gap without."], "values": {"electron_mass_mₑ": 0.41, "electron_masses_by_direction_mₑ": {"in the ab plane": 0.32, "along c": 0.91}, "electron_density_of_states_mass_mₑ": 0.7, "effective_density_of_conduction_states_at_300_K_per_cm3": 1.5e+19, "conduction_bottom_at": "R", "distance_to_the_next_conduction_band_eV": 0.64, "hole_mass_mₑ": 0.49, "hole_masses_by_direction_mₑ": {"in the ab plane": 1.0, "along c": 0.24}, "hole_density_of_states_mass_mₑ": 0.91, "effective_density_of_valence_states_at_300_K_per_cm3": 2.2e+19, "valence_top_at": "R", "distance_to_the_next_valence_band_eV": 1.08}, "structure": {"cell": {"a": 4.94, "c": 6.879}, "sites": [["Rb", "1a", 0, 0, 0], ["Tl", "1d", 0.5, 0.5, 0.5], ["I", "1c", 0.5, 0.5, 0], ["Br", "1b", 0, 0, 0.5]], "relaxed_in": "r²SCAN+rVV10", "starting_structure": "a calculated one from the Alexandria database"}, "ground_state": {"method": "r²SCAN+rVV10", "program": "dft", "energy_above_hull_meV_per_atom": 59, "magnetic_order": "none"}, "run_times": {"this_property": ["r²SCAN+rVV10 single point with band energies, 3 runs (4 atoms, 64 k-points): from 10 s (bands at 40 k-points) to 16 s (bands at 125 k-points) on 4 vCPUs (Intel Xeon), summing to 38 s.", "r²SCAN+rVV10 single point with band energies, 3 runs (4 atoms, 64 k-points): from 3 s to 9 s (both of those: bands at 320 k-points) on 16 vCPUs, summing to 18 s.", "BoltzTraP2, band interpolation and Boltzmann transport (4 atoms, 2 bands, 515 irreducible k-points): 18 s on 4 vCPUs (AMD EPYC).", "Together these used 8.5 vCPU-minutes."]}}